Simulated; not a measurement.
{"formula": "LaPd5", "space_group": "P6/mmm", "property": "relaxed structure and formation energy", "method": {"name": "r²SCAN", "program": "dft", "known_error": "On alloys and other crystals with few anions or none in our tests, it missed measured formation enthalpies by 0.05 eV per atom and volumes by 1.5% on average."}, "notes": ["A learned potential took the relaxation's first steps, and DFT finished it. No distortion of lower symmetry was looked for, except any that an order of spins or orbitals brings, so the crystal may be unstable against one.", "The hull is built from a list of measured and predicted phases of these elements, in the same method. Most of those were relaxed by a learned potential and then loosely by DFT, which in a few left the potential's cell as it was.", "In our tests the cohesive energies of 22 transition metals missed by 0.4 eV per atom on average, and a compound carries its elements' errors in proportion.", "The states at the Fermi level are averaged over about 0.1 eV.", "A label such as Pd1 counts that element's sites, in the structure's order."], "values": {"formation_energy_eV_per_atom": -0.594, "energy_above_hull_meV_per_atom": 0, "cohesive_energy_eV_per_atom": 4.67, "band_gap_eV": 0.0, "states_at_fermi_level_per_eV_per_atom": 0.99, "unenhanced_sommerfeld_coefficient_mJ_per_K2_per_mol_of_atoms": 2.33, "density_g_per_cm3": 10.07, "volume_Å3_per_atom": 18.43, "magnetic_order": "none", "dimensions_of_bonding": 3, "is_polar": false, "nearest_neighbours_Å": {"Pd–Pd": 2.67, "La–Pd": 3.08}, "neighbours": {"La": "18 Pd (6 at 3.08 and 12 at 3.48 Å)", "Pd1": "9 Pd (6 at 2.72 and 3 at 3.08 Å) and 3 La at 3.08 Å", "Pd2": "8 Pd (4 at 2.67 and 4 at 2.72 Å) and 4 La at 3.48 Å [icosahedron]"}, "lowest_mixture_of_other_formulas": [{"formula": "La2Pd17", "space_group": "R-3m", "share_of_atoms": 0.576, "formation_energy_eV_per_atom": -0.365, "structure_is_from": "Alexandria"}, {"formula": "LaPd3", "space_group": "Pm-3m", "share_of_atoms": 0.424, "formation_energy_eV_per_atom": -0.82, "structure_is_from": "the Materials Project"}], "energy_above_that_mixture_meV_per_atom": -36}, "measured": ["Measured at an unlisted temperature: a = 5.300 Å and c = 4.431 Å (Xiyou Jinshu 4, 31, 1985; COD 1522597). The relaxed volume is 2.6% larger.", "Measured: volume 17.97 Å³/atom (diffraction)."], "structure": {"cell": {"a": 5.341, "c": 4.477}, "sites": [["La", "1a", 0, 0, 0], ["Pd", "2c", "1/3", "2/3", 0], ["Pd", "3g", 0.5, 0, 0.5]], "relaxed_in": "r²SCAN", "before_relaxation": {"source": "a measured one from the Crystallography Open Database", "space_group": "P6/mmm", "cell": {"a": 5.3, "c": 4.431}, "sites": [["La", "1a", 0, 0, 0], ["Pd", "2c", "1/3", "2/3", 0], ["Pd", "3g", 0.5, 0, 0.5]]}}, "notes_on_the_results": {"notes": ["The formation energy is relative to double hcp La and fcc Pd (ferromagnetic in r²SCAN, unlike the real metal; the moments lower it by about 10 meV per atom).", "Learned potentials relaxed some other structures of this formula and put them higher, and DFT didn't calculate them. The nearest is in space group P6_322, and is estimated to lie about 85 meV per atom higher.", "The relaxed crystal is itself among the listed phases, one from the Materials Project, and the Materials Project or the COD lists a sample in its space group.", "No lower state came from starting with parallel or opposed spins."]}, "run_times": {"relaxation_and_ground_state": ["r²SCAN single point, 17 runs: from 4 s (6 atoms, 392 k-points, light settings) to 2.1 min (6 atoms, 392 k-points, spin-polarised, light settings) on 4 vCPUs, summing to 12 min.", "r²SCAN relaxation (6 atoms, 441 k-points, 4 steps): 30 s on 4 vCPUs (Intel Xeon).", "r²SCAN single point with band energies (6 atoms, 576 k-points, bands at 166 k-points): 23 s on 4 vCPUs (Intel Xeon).", "Together these used 53 vCPU-minutes."]}}